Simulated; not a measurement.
{"formula": "B6P", "space_group": "R-3m", "property": "relaxed structure and ground state", "method": {"name": "r²SCAN", "program": "ABINIT 10.8.3", "in_general": "The crystal is relaxed with density functional theory in ABINIT, a plane-wave PAW code, using r²SCAN, a meta-GGA functional, with spin. DFT starts from a learned potential's guess (PET-MAD or PET-OMat) where that lies near the starting structure, and from the starting structure too where the guess goes far. A few collinear magnetic orders are tried wherever a moment survives, and the relaxation keeps the starting symmetry unless such an order lowers it. All this is at 0 K, for perfectly ordered crystals, without zero-point energy, spin–orbit coupling, a Hubbard U or long-range dispersion forces. ABINIT's PAW files are the JTH set, which was made with PBE."}, "values": {"volume_Å3_per_atom": 8.72, "density_g_per_cm3": 2.61, "formation_energy_eV_per_atom": -0.328, "band_gap_eV": 2.67, "least_direct_gap_eV": 2.74, "magnetic_order": "none"}, "structure": {"cell": {"a": 5.979, "c": 11.834}, "sites": [["B", "18h", 0.1047, 0.8953, 0.3826], ["B", "18h", 0.1556, 0.8444, 0.5284], ["P", "6c", 0, 0, 0.0948]], "relaxed_in": "r²SCAN", "starting_structure": "a calculated one from the Materials Project", "before_relaxation": {"space_group": "R-3m", "cell": {"a": 5.979, "c": 11.828}, "sites": [["B", "18h", 0.1046, 0.8954, 0.3826], ["B", "18h", 0.1556, 0.8444, 0.5285], ["P", "6c", 0, 0, 0.0947]]}}, "notes_on_the_results": {"notes": ["Relaxed B₆P: space group R-3m, 14 atoms in the primitive cell, 8.72 Å³ per atom, 2.61 g/cm³", "Neighbours: B1 has 6 B at 1.73 to 1.88 Å. B2 has 5 B (2 at 1.75, 2 at 1.77 and 1 at 1.80 Å) and 1 P at 1.91 Å. P has 3 B at 1.91 Å and 1 P at 2.24 Å.", "Formation energy: −0.328 eV per atom, from α-rhombohedral B (space group R-3m) and black P (space group Cmce; measured enthalpies usually start from red P or else from white P, which lies higher).", "Magnetism: no moments survive from a start with parallel spins.", "Band gap (r²SCAN): 2.67 eV, indirect, from the zone-boundary point k = (0, 0, 1.5) to the zone-boundary point k = (0.5, 0, 0.5). The least direct gap is 2.74 eV, at the zone-boundary point k = (0.5, 0, 0.5). Here k is in the reciprocal axes of the conventional cell."]}, "run_times": {"this_calculation": ["ABINIT, r²SCAN single point, 2 runs (14 atoms): 57 s (175 k-points) and 69 s (50 k-points, spin-polarised, light settings) on 16 vCPUs (AMD EPYC).", "The learned potential PET-OMat, finite-difference Hessian to precondition DFT's relaxation (14 atoms): 13 s on 4 vCPUs (AMD EPYC).", "ABINIT, r²SCAN relaxation (14 atoms, 50 k-points, 2 steps): 71 s on 16 vCPUs (AMD EPYC).", "ABINIT, r²SCAN single point with band energies (14 atoms, 80 k-points, bands at 118 k-points): 82 s on 16 vCPUs (AMD EPYC).", "Together these used 75 vCPU-minutes."]}}